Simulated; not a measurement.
{"formula": "MnPtPaO6", "space_group": "C2/c", "property": "altermagnetism and spin splitting", "method": {"name": "r²SCAN", "program": "dft", "known_error": "Its classing of a given order agreed with a second analysis for all 137 antiferromagnets in our tests, so it is as sure as the calculated order and structure."}, "notes": ["In the calculated order, spins are opposed in all of the Mn–Mn pairs at 4.47 Å and in none at 5.13 Å. The real crystal's pattern can be another.", "The values leave out spin–orbit coupling.", "The remaining notes are on the crystal's structure and ground state.", "Few compounds of Pa have been made, so a missing competing phase is likelier than usual.", "r²SCAN can choose the wrong magnetic order, or give one to a crystal that really has none."], "caution": "The crystal's structure or ground state is in some doubt; see the notes after the results.", "values": {"is_altermagnet": false, "largest_spin_moment_within_a_sphere_μB": 3.31, "best_other_order_less_best_altermagnet_meV_per_magnetic_atom": -13}, "structure": {"cell": {"a": 5.126, "b": 9.395, "c": 8.942, "beta": 90.94}, "sites": [["Mn", "4a", 0, 0, 0], ["Pt", "4e", 0, 0.3491, 0.25], ["Pa", "4e", 0, 0.6764, 0.25], ["O", "8f", 0.1525, 0.1876, 0.3728], ["O", "8f", 0.1758, 0.1462, 0.8789], ["O", "8f", 0.1839, 0.499, 0.3775]], "relaxed_in": "r²SCAN", "starting_structure": "a calculated one from the Alexandria database"}, "ground_state": {"method": "r²SCAN", "program": "dft", "energy_above_hull_meV_per_atom": 189, "magnetic_order": "antiferromagnetic"}, "notes_on_the_results": {"notes": ["It isn't an altermagnet, since a translation takes one spin's atoms to the other's, which makes the two spins' bands the same at every k-point. Of the orders that were searched, the best altermagnet lies 13 meV per Mn higher.", "The remaining notes are on the crystal's structure and ground state.", "The crystal's relaxation began in space group P-31c with 18 atoms in the primitive cell, and didn't keep that symmetry.", "Against the structure on which the magnetic orders were first compared, the lowest one's relaxation strains the crystal by up to 3.2% and shifts atoms by up to 0.19 Å.", "The ground state's band edges weren't searched for again with spin–orbit coupling, so its gap with that may be too wide.", "Without a U, the gap in r²SCAN of a compound with moments on an open d shell can be several times too narrow."]}}